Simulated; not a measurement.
{"formula": "Ba2CaTe2", "space_group": "P4/mbm", "property": "plasma frequency and Fermi velocity", "method": {"name": "r²SCAN+rVV10", "program": "The DFT code and BoltzTraP2 26.3.1", "known_error": "In our tests on 28 metals, its plasma frequencies missed the measured ones by 13% in the median and were mostly too high, most of all in the magnets Fe and FeSn, at 1.7 and 2.6 times the measured."}, "notes": ["BoltzTraP2 interpolated the bands from 392 irreducible k-points. The sums over the Fermi surface are at 300 K, without spin–orbit coupling. The plasma frequency is Drude's, unscreened. All electrons are taken to have one mean free path λ, which isn't calculated. Correlations that make electrons heavier are left out."], "caution": "Some of these results are doubtful; see the notes after them.", "structure": {"cell": {"a": 8.926, "c": 4.787}, "sites": [["Ba", "4g", 0.1501, 0.6501, 0], ["Ca", "2b", 0, 0, 0.5], ["Te", "4h", 0.3419, 0.8419, 0.5]], "relaxed_in": "r²SCAN+rVV10", "starting_structure": "a calculated one from the Alexandria database"}, "values": {"plasma_frequency_eV": 0.63, "rms_fermi_velocity_1e5_m_per_s": 2.19, "resistivity_times_mean_free_path_1e-16_ohm_m2": 291, "lowest_plasma_frequency_eV": 0.54, "highest_plasma_frequency_eV": 0.67, "resistivity_times_mean_free_path_along_best_axis_1e-16_ohm_m2": 254, "resistivity_times_mean_free_path_along_worst_axis_1e-16_ohm_m2": 408}, "ground_state": {"method": "r²SCAN+rVV10", "program": "dft", "energy_above_hull_meV_per_atom": 71, "magnetic_order": "none"}, "notes_on_the_results": {"notes": ["The plasma frequency is 0.67 eV in the ab plane and 0.54 along c, with a root mean square of 0.63. On their own k-mesh, these sums have 0.12 states per eV and atom at the Fermi level.", "The resistivity times λ is 254 × 10⁻¹⁶ Ω m² in the ab plane and 408 along c, with a harmonic mean of 291.", "In this method it has few carriers, whose number rests on a slight overlap of the bands, so these figures are only rough.", "The remaining notes are on the crystal's structure and ground state.", "The ground state's bands, in r²SCAN+rVV10, touch or overlap only slightly, and that functional can close a real gap."]}, "run_times": {"this_property": ["r²SCAN+rVV10 single point with band energies, 7 runs (10 atoms, 128 k-points): from 9 s (bands at 74 k-points) to 26 s (bands at 320 k-points) on 16 vCPUs, summing to 97 s.", "BoltzTraP2, band interpolation and Boltzmann transport, 4 runs (10 atoms, 4 bands): from 2 s (33 irreducible k-points) to 3 s (392 irreducible k-points) on 4 vCPUs (AMD EPYC), summing to 9 s.", "Together these used 26 vCPU-minutes."]}}